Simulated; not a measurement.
{"formula": "La6Ag5Ga", "space_group": "Immm", "property": "optical response and colour of a metal", "method": {"name": "r²SCAN", "program": "dft", "known_error": "In our tests on 21 metals, its reflectance near 633 nm missed the measured one by 4 percentage points in the median, but by 19 to 28 in copper, TiN and AuAl₂, and in an earlier test by 38 in VN."}, "notes": ["The spectrum is that of independent particles, without local fields or spin–orbit coupling. The free electrons' damping isn't calculated, but taken as 0.1 eV. The transitions between bands are smeared by 0.1 eV, and their lifetimes, which would smooth peaks and dips, are left out.", "A reflectance is a flat surface's at normal incidence, and the colour is that of its mirror reflection in daylight. They and ε are means over polarisations. The film is free-standing and has that mean ε, and the sunlight is AM1.5G. The sphere is far smaller than the wavelength, and a value for a range is a mean over photon energy.", "r²SCAN puts the filled d bands of Ag too high, so any transitions from them begin too low, in a true metal by some tenths of an eV. r²SCAN misplaces the f levels of La, so the transitions from or to them are unreliable.", "The lowest plasmon is taken as the first energy at which ε₁ rises through zero with an ε₂ under 2, or under 5 if that zero is sharp. The strongest peak of energy loss can lie far higher. Over 8 eV ε₁ often grazes zero, so the plasmon can be many eV wide, and another zero could have counted. Its energy hasn't been tested against measurement."], "structure": {"cell": {"a": 5.378, "b": 7.649, "c": 16.14}, "sites": [["La", "4g", 0, 0.2548, 0], ["La", "8l", 0, 0.2471, 0.3355], ["Ag", "2b", 0, 0.5, 0.5], ["Ag", "4i", 0, 0, 0.1668], ["Ag", "4j", 0.5, 0, 0.3299], ["Ga", "2c", 0.5, 0.5, 0]], "relaxed_in": "r²SCAN", "starting_structure": "a calculated one from the Alexandria database"}, "values": {"unscreened_plasma_energy_of_free_electrons_eV": 3.04, "least_unscreened_plasma_energy_over_polarisations_eV": 2.84, "polarisation_of_plasmon_and_onset": "along a", "lowest_plasmon_eV": 11.11, "interband_onset_eV": null, "reflectance_percent": {"450 nm": 49, "550 nm": 52, "633 nm": 56, "650 nm": 57}, "permittivity_at_633_nm": {"ε1": -5.0, "ε2": 14}, "interband_ε2": {"0.5 eV": 77, "0.75 eV": 38, "1 eV": 25, "1.25 eV": 24, "1.5 eV": 20, "2 eV": 13, "3 eV": 8.2, "5 eV": 6.2}, "plasmonic_quality_−ε1/ε2_at_633_nm": 0.37, "colour_CIELAB": {"L*": 77, "a*": 1, "b*": 4, "C*": 4}, "sunlight_absorbed_by_an_opaque_piece_percent": 41, "daylight_through_a_10_nm_film_percent": 34, "width_of_hyperbolic_range_eV": 0.0, "absorption_of_a_small_sphere_in_water_um2_per_um3": {"400 to 700 nm": 25, "700 to 1350 nm": 6.5}, "mean_interband_ε2_from_800_to_2500_nm": 32}, "ground_state": {"method": "r²SCAN", "program": "dft", "energy_above_hull_meV_per_atom": 16, "magnetic_order": "none"}, "notes_on_the_results": {"notes": ["The free electrons' plasma energy is 3.04 eV (3.2 along a, 3.1 along b and 2.8 along c). The plasmon is given for light polarised along a, where the crystal conducts best. That polarisation's ε₁ first rises through zero at 4.82 eV, but with an ε₂ of 5.1 that is too damped to count as a plasmon. The lowest zero that is sharp, or has little loss, is the plasmon at 11.11 eV.", "Up to 8 eV, the mean ε₂ of the transitions between bands has a local peak of 7.6 at 5.2 eV. For light polarised along a, the ε₂ of the transitions between bands is already over 1 at 0.3 eV, the lowest energy that is looked at, so no onset is given. A clear window, in which it stays under 1 just above the plasmon, is looked for only where the plasmon lies under 5 eV.", "Between 0.5 and 5 eV, a small sphere of it in water absorbs with its most prominent peak at 4.74 eV, where its cross-section for each volume is 67 μm² per μm³ and ε is −0.40 + 5.5i for the polarisation that absorbs most. The sphere's plasmon needs ε₁ near −3.5 and a small ε₂.", "From 3.96 eV to 4.48 eV, ε₁ is negative for one polarisation and positive for another, and that is the widest of several such stretches. But to count as hyperbolic it has to be larger in size than ε₂ in both, and no such range is 0.05 eV wide. Within that stretch it comes nearest at 4.24 eV, where ε is −0.32 + 6.2i along a, 0.19 + 6.2i along b and −0.37 + 7.1i along c."]}, "run_times": {"this_property": ["r²SCAN single point with independent-particle optics (12 atoms, 200 k-points, 100-point k-mesh for the optics, 252 bands, k·p interpolation between the k-points): 3.7 min on 4 vCPUs (AMD EPYC)."]}}